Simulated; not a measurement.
{"formula": "Hf4Ni3Rh", "space_group": "Pmm2", "property": "electric field gradients and quadrupole couplings", "method": {"name": "r²SCAN", "program": "our DFT code", "known_error": "In our tests on 74 crystals, 83 quadrupole couplings of various elements lay typically 10% from the measured ones, and within 25% four times in five, though small ones can be far off."}, "notes": ["The gradients are for atoms at rest. Vzz is the tensor's principal value of largest size. A coupling is the size of eQVzz/h, for the isotope's tabulated quadrupole moment Q (Stone, IAEA, INDC(NDS)-0833, 2021). A site's number counts its element's sites in the structure's order.", "Spin–orbit coupling is left out, which can move the gradients at and beside Hf. In our tests it moved some heavy elements' by next to nothing, and Bi's in Bi₂Se₃ by over half."], "caution": "Some of these results are doubtful; see the notes after them.", "structure": {"cell": {"a": 3.244, "b": 4.129, "c": 9.837}, "sites": [["Hf", "1a", 0, 0, 0], ["Hf", "1b", 0, 0.5, 0.288], ["Hf", "1c", 0.5, 0, 0.5033], ["Hf", "1d", 0.5, 0.5, 0.7784], ["Ni", "1a", 0, 0, 0.723], ["Ni", "1b", 0, 0.5, 0.5598], ["Ni", "1c", 0.5, 0, 0.2357], ["Rh", "1d", 0.5, 0.5, 0.0549]], "relaxed_in": "r²SCAN", "starting_structure": "a calculated one from the Alexandria database"}, "values": {"sites": {"Hf1": {"Vzz_1e21_V_per_m2": -4.62, "asymmetry": 0.56, "Vzz_axis": "along b", "isotope": "177Hf", "quadrupole_coupling_size_MHz": 377, "highest_NQR_line_MHz": 78.1}, "Hf2": {"Vzz_1e21_V_per_m2": -5.5, "asymmetry": 0.15, "Vzz_axis": "along c (towards a neighbouring Ni)", "isotope": "177Hf", "quadrupole_coupling_size_MHz": 448, "highest_NQR_line_MHz": 95.8}, "Hf3": {"Vzz_1e21_V_per_m2": -3.68, "asymmetry": 0.97, "Vzz_axis": "along c (towards a neighbouring Ni)", "isotope": "177Hf", "quadrupole_coupling_size_MHz": 300, "highest_NQR_line_MHz": 57.8}, "Hf4": {"Vzz_1e21_V_per_m2": -4.96, "asymmetry": 0.85, "Vzz_axis": "along c (towards a neighbouring Rh)", "isotope": "177Hf", "quadrupole_coupling_size_MHz": 404, "highest_NQR_line_MHz": 79.8}, "Ni1": {"Vzz_1e21_V_per_m2": 4.66, "asymmetry": 0.08, "isotope": "61Ni", "quadrupole_coupling_size_MHz": 18.2, "highest_NQR_line_MHz": 9.13}, "Ni2": {"Vzz_1e21_V_per_m2": 4.29, "asymmetry": 0.12, "isotope": "61Ni", "quadrupole_coupling_size_MHz": 16.8, "highest_NQR_line_MHz": 8.43}, "Ni3": {"Vzz_1e21_V_per_m2": 3.65, "asymmetry": 0.12, "isotope": "61Ni", "quadrupole_coupling_size_MHz": 14.3, "highest_NQR_line_MHz": 7.16}, "Rh": {"Vzz_1e21_V_per_m2": 7.99, "asymmetry": 0.52}}}, "ground_state": {"method": "r²SCAN", "program": "our DFT code", "energy_above_hull_meV_per_atom": 21, "magnetic_order": "none"}, "notes_on_the_results": {"notes": ["The gradient at Ni1, Ni2 and Ni3 is less sure than the known error says. In our repeats of gradients over 0.3 × 10²¹ V/m² that passed our other checks, our DFT code's and VASP's sizes differed by over a quarter at 17 of 48 sites of Ni and 12 of 44 of Ir, against 4% of all others.", "At Ni1, Ni2, Ni3 and Rh, a coarser mesh of k-points may change the gradient by up to a quarter, or by 0.04 × 10²¹ V/m² where it is small.", "Where the asymmetry is near 1, Vzz's sign and axis say little."]}, "run_times": {"this_property": ["Our DFT code, r²SCAN single point with electric field gradients, 2 runs (8 atoms): 49 s (1,440 k-points) and 91 s (3,060 k-points) on 16 vCPUs (AMD EPYC)."]}}